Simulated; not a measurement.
{"subject": "ZnTe with P on 6.25% of the Te sites (1.1×10²¹ cm⁻³)", "series": ["Dopants on 6.25% of the Te sites of ZnTe (1.1×10²¹ cm⁻³)", "P on Te in ZnTe"], "host": {"name": "ZnTe", "space_group": "F-43m", "conventional_vectors_ang": {"a": [6.081, 0.0, 0.0], "b": [0.0, 6.081, 0.0], "c": [0.0, 0.0, 6.081]}, "about": "Its lattice was relaxed beforehand in our DFT code, with r²SCAN+rVV10.", "conduction_edge_at": "Γ", "valence_edge_at": "Γ"}, "cell": {"about": "One neutral dopant in a periodic cell with the undoped lattice, so the dopants form an ordered array, all of them substitutional, with no pairs, clusters or compensating defects. It doesn't show whether so much can be dissolved, or how much of it would be active in a real sample. In particular, one neutral dopant can't form a negative DX centre by taking another's electron.", "formula": "Zn16Te15P", "nearest_dopants_apart_ang": 10.5, "vectors_ang": [[-6.081, 6.081, 6.081], [6.081, -6.081, 6.081], [6.081, 6.081, -6.081]]}, "structure": {"method": "r²SCAN in VASP 6.6.1 (our patched build), on a k-mesh of 3×3×3, through Γ, with our own optimiser. PBEsol first relaxed 6 starts with no symmetry in a cell of 64 atoms: the dopant on its site, with its neighbours moved out or in, with a bond broken in either of two ways, and shaken. r²SCAN then relaxed the lowest few there, each with the symmetry that it nearly had, and the best once more with no symmetry and a bond stretched. The lowest, and up to three others that might be lower at this concentration, were then relaxed in this cell. A form with less symmetry is taken only if it's lower by about 0.03 eV. In r²SCAN, a dopant whose valence differs from the replaced atom's began with a moment, and unless one is given lost it, or was lower without it. A hybrid's own relaxation, which wasn't run, might trap a carrier that this leaves free.", "site": "Te site, beside 4 Zn", "point_group": "-43m", "keeps_the_site's_symmetry": true, "dopant's_move_ang": 0.0, "bonds_ang": ["Zn 2.327", "Zn 2.327", "Zn 2.327", "Zn 2.327"], "the_replaced_atom's_bonds_ang": ["Zn 2.633", "Zn 2.633", "Zn 2.633", "Zn 2.633"], "atoms_near_the_dopant_ang": ["P 0.000 0.000 0.000", "Zn -1.344 1.344 1.344", "Zn -1.344 -1.344 -1.344", "Zn 1.344 -1.344 1.344", "Zn 1.344 1.344 -1.344"]}, "lattice_strain": {"method": "r²SCAN in VASP 6.6.1 (our patched build): the doped cell's stress, less the undoped cell's and corrected for the plane waves' cutoff and the forces left on its atoms, over the host's stiffness. This is the strain that would free the cell, to first order, averaged over the dopant's orientations. It includes the free carriers' own effect. The bands below are at the undoped lattice, and the gap's further change is the undoped host's under this strain, in r²SCAN.", "known_error": "Against measured lattices, for 17 dopants in Si, Ge, diamond, GaAs, GaSb and two oxides, the median error in the strain over the dopants' density was 0.25 Å³, or 9%, with every sign right, which passed our check. In those oxides, Nb's in SrTiO₃ was 1% too large, and Sn's in In₂O₃ 37% too small. It has no layered host.", "mean_linear_strain_percent": -0.773, "linear_strain_over_the_dopants'_density_ang3": -6.96, "gap's_further_change_eV": 0.119}, "bands": {"method": "Each method is a self-consistent run in VASP 6.6.1 (our patched build) on the structure above, with a Gaussian smearing of 0.08 eV and no spin–orbit coupling. Our own script unfolds its orbitals by projecting them on the host's Bloch states. A doped cell's band edge is where most of the weight of the host's edge state has gone, so the dopant's own states may lie in the gap beyond it. Where the dopant splits degenerate states, an edge or valley is the mean of those that fold onto one k-point of the cell. Changes are from the same cell with no dopant, and an edge's own shift is against the mean potential at the cores of the host's atoms beyond the dopant's neighbours. A share on an atom is that of the weight within all the atoms' spheres. Carriers count as free where over half of their orbital (or 35%, if that gives a whole number of them) lies on the host's few states nearest the edge, or nearly all on its nearest dozen, and the edge itself holds some. Two filled orbitals that share one such state evenly count as one. The plane waves reach 430 eV, with the PAW files P_GW, Te_GW and Zn_GW. The undoped host's Fermi surface for that many carriers comes from fine k-meshes of its primitive cell, in the same method, at 0 K, and gives the rigid bands' values. The unfolded band's shift and slope at 4 pairs of k-points then give the values with the dopant, and those with the same carriers in a uniform background in its place. Those points lie away from the array's Bragg planes, on HSE06's surface for the nearest of 0.5, 1, 2 or 3 carriers in the cell. An ordered array also slows an orbital just by mixing in the host's states that it folds nearby, as a random alloy wouldn't. So the slope is divided by that which the same mixture of up to 14 of the nearest would have in the rigid bands. The Fermi level and the edges keep the array's repulsion between those states, except among nearly level ones, whose mean is taken. The optical mass is ne²/ε₀ωp², with ωp unscreened, so a measured plasma edge lies lower by about √ε∞. It has no enhancement by phonons. None of these functionals has the carriers' dynamical screening, which narrows a real doped crystal's gap, and only the hybrid has part of their exchange. The absorption edge is the lowest vertical transition that the carriers don't block, whether or not it's allowed, with no excitons or band tails. The band that holds no carriers is taken to shift as its edge does. The array folds host states near the valence edge onto each other, and the dopant's self-consistent potential mixes them. The scattering potential is the root-mean-square matrix element between those that first become nearly level, about 0.23 eV from the edge and 0.73 Å⁻¹ apart, times the cell's volume. Where a second band is nearly level at the same wavevector, the mean includes the element with it too, which may be zero by symmetry. In the Born approximation the rate of scattering between them goes as its square. It isn't a mobility, and says nothing of scattering between other states. It's left out where the dopant mixes them strongly with further levels.", "known_error": "The masses missed our check against measured plasma energies: for 10 pairs of host and dopant, HSE06's median error was 32%, and the meta-GGAs' 19 to 34%. In HSE06, Mo in In₂O₃ got no mass, and counts as a miss. P in Ge was within 1%, Sn in In₂O₃ about 10% too light, C in GaAs 45% too heavy, and Nb in SrTiO₃ 65% too light. Two labs' masses for Al in ZnO themselves differ by a factor of 1.8. The rise of the absorption edge, or of the Fermi level over the valence edge, missed our check: for 10 donors in oxides and GaN, HSE06's was always above the measured one, by a median of 0.24 eV, or 82%, and the meta-GGAs' by 0.23 to 0.29 eV. It had the right order in 39 of the 41 pairs of one lab's samples that differ by over 0.05 eV. The gap's narrowing by carriers missed our check: for Si in β-Ga₂O₃ and Zn in GaAs, HSE06 gave only about 12% of that inferred from measurements, and the meta-GGAs about 5%. In our tests on F in ZnO and Al in Si, a cutoff of 620 eV with finer grids moved the meta-GGAs' change of gap, Fermi level and mass by at most 1%. For Al in 54 atoms of Si, a finer k-mesh moved HSE06's by 3%, 1% and under 1%. The array's shape matters. For 147 dopants in two shapes of cell, scaled to one concentration, r²SCAN's change of gap differed by a median of 0.012 eV (28% of it), and for one in ten by over 0.04 eV, or more than its own size. Between two shapes of cell, for 120 donors and acceptors in r²SCAN, the dopant's effect on the Fermi level differed by a median of 0.006 eV (2% of its depth), and for one in ten by over 0.04 eV (9%). Its effect on the mass differed by under 4% of the mass for nine in ten. ", "HSE06, a screened hybrid": {"k_mesh": "2×2×2, shifted off Γ", "spin": "It was run without spin.", "outcome": "Each dopant gives 1 free hole to the host's valence band, or 1.1×10²¹ cm⁻³.", "undoped_gap_eV": 2.283, "gap_change_eV": -0.089, "conduction_edge": {"shift_eV": 0.007, "weight_kept_percent": 99, "on_the_dopant_percent": 3.7}, "valence_edge": {"shift_eV": 0.097, "weight_kept_percent": 97, "on_the_dopant_percent": 5.1}, "next_valleys": [{"band": "conduction", "at": "L", "from_the_edge_when_undoped_eV": 0.398, "change_eV": 0.042}], "free_holes": {"with_the_dopant": {"fermi_level_below_the_valence_edge_eV": 0.25, "fermi_level_below_the_conduction_edge_eV": 2.444, "absorption_edge's_rise_eV": 0.35, "optical_mass_in_electron_masses": 0.535, "unscreened_plasma_energy_eV": 1.69}, "undoped_in_a_uniform_background": {"gap_change_eV": -0.01, "fermi_level_below_the_valence_edge_eV": 0.26, "absorption_edge's_rise_eV": 0.44, "optical_mass_in_electron_masses": 0.527, "unscreened_plasma_energy_eV": 1.71}, "undoped_with_rigid_bands": {"fermi_level_below_the_valence_edge_eV": 0.255, "absorption_edge's_rise_eV": 0.445, "optical_mass_in_electron_masses": 0.527, "unscreened_plasma_energy_eV": 1.71, "states_at_the_fermi_level_per_eV_cm3": 6.8e+21}}, "band_at_the_fermi_surface": {"slope_over_the_undoped_band's": 0.98, "at_each_pair_of_k_points": [0.99, 0.99, 0.98, 0.98], "with_only_the_seven_nearest_put_down_to_the_array": 0.98, "with_the_array's_own_slowing": 0.98, "weight_kept_percent": 95, "on_the_dopant_percent": 5.9, "mostly_in_its_shell": "p", "on_the_replaced_atom_when_undoped_percent": 5.3}, "scattering_potential_for_holes_eV_ang3": 30.0}, "r²SCAN, a meta-GGA": {"k_mesh": "6×6×6, shifted off Γ", "spin": "It was run without spin.", "outcome": "Each dopant gives 1 free hole to the host's valence band, or 1.1×10²¹ cm⁻³.", "undoped_gap_eV": 1.86, "gap_change_eV": -0.054, "conduction_edge": {"shift_eV": 0.017, "weight_kept_percent": 99, "on_the_dopant_percent": 3.6}, "valence_edge": {"shift_eV": 0.071, "weight_kept_percent": 97, "on_the_dopant_percent": 5.1}, "next_valleys": [{"band": "conduction", "at": "L", "from_the_edge_when_undoped_eV": 0.355, "change_eV": 0.037}], "free_holes": {"with_the_dopant": {"fermi_level_below_the_valence_edge_eV": 0.239, "fermi_level_below_the_conduction_edge_eV": 2.046, "absorption_edge's_rise_eV": 0.372, "optical_mass_in_electron_masses": 0.55, "unscreened_plasma_energy_eV": 1.67}, "undoped_in_a_uniform_background": {"gap_change_eV": 0.02, "fermi_level_below_the_valence_edge_eV": 0.25, "absorption_edge's_rise_eV": 0.457, "optical_mass_in_electron_masses": 0.541, "unscreened_plasma_energy_eV": 1.68}, "undoped_with_rigid_bands": {"fermi_level_below_the_valence_edge_eV": 0.252, "absorption_edge's_rise_eV": 0.438, "optical_mass_in_electron_masses": 0.536, "unscreened_plasma_energy_eV": 1.69, "states_at_the_fermi_level_per_eV_cm3": 7e+21}, "rigid_bands'_change_with_spin_orbit_coupling": {"fermi_level's_depth_eV": 0.173, "optical_mass_percent": 22}}, "band_at_the_fermi_surface": {"slope_over_the_undoped_band's": 0.97, "at_each_pair_of_k_points": [0.97, 0.98, 0.97, 0.97], "with_only_the_seven_nearest_put_down_to_the_array": 0.97, "with_the_array's_own_slowing": 0.96, "weight_kept_percent": 94, "on_the_dopant_percent": 6.1, "mostly_in_its_shell": "p", "on_the_replaced_atom_when_undoped_percent": 5.2}, "scattering_potential_for_holes_eV_ang3": 32.0}, "TASK, a meta-GGA made for band gaps": {"k_mesh": "6×6×6, shifted off Γ", "spin": "It was run without spin.", "outcome": "Each dopant gives 1 free hole to the host's valence band, or 1.1×10²¹ cm⁻³.", "undoped_gap_eV": 2.618, "gap_change_eV": -0.036, "conduction_edge": {"shift_eV": 0.046, "weight_kept_percent": 99, "on_the_dopant_percent": 3.6}, "valence_edge": {"shift_eV": 0.082, "weight_kept_percent": 97, "on_the_dopant_percent": 5.3}, "next_valleys": [{"band": "conduction", "at": "L", "from_the_edge_when_undoped_eV": 0.263, "change_eV": 0.024}], "free_holes": {"with_the_dopant": {"fermi_level_below_the_valence_edge_eV": 0.245, "fermi_level_below_the_conduction_edge_eV": 2.827, "absorption_edge's_rise_eV": 0.381, "optical_mass_in_electron_masses": 0.546, "unscreened_plasma_energy_eV": 1.68}, "undoped_in_a_uniform_background": {"gap_change_eV": 0.024, "fermi_level_below_the_valence_edge_eV": 0.257, "absorption_edge's_rise_eV": 0.453, "optical_mass_in_electron_masses": 0.536, "unscreened_plasma_energy_eV": 1.69}, "undoped_with_rigid_bands": {"fermi_level_below_the_valence_edge_eV": 0.258, "absorption_edge's_rise_eV": 0.43, "optical_mass_in_electron_masses": 0.532, "unscreened_plasma_energy_eV": 1.7, "states_at_the_fermi_level_per_eV_cm3": 6.8e+21}}, "band_at_the_fermi_surface": {"slope_over_the_undoped_band's": 0.97, "at_each_pair_of_k_points": [0.97, 0.97, 0.97, 0.97], "with_only_the_seven_nearest_put_down_to_the_array": 0.97, "with_the_array's_own_slowing": 0.96, "weight_kept_percent": 94, "on_the_dopant_percent": 6.5, "mostly_in_its_shell": "p", "on_the_replaced_atom_when_undoped_percent": 5.1}, "scattering_potential_for_holes_eV_ang3": 36.0}, "LAK, a meta-GGA made for gaps and bonding": {"k_mesh": "6×6×6, shifted off Γ", "spin": "It was run without spin.", "outcome": "Each dopant gives 1 free hole to the host's valence band, or 1.1×10²¹ cm⁻³.", "undoped_gap_eV": 2.134, "gap_change_eV": -0.057, "conduction_edge": {"shift_eV": 0.017, "weight_kept_percent": 99, "on_the_dopant_percent": 3.4}, "valence_edge": {"shift_eV": 0.074, "weight_kept_percent": 97, "on_the_dopant_percent": 5.2}, "next_valleys": [{"band": "conduction", "at": "L", "from_the_edge_when_undoped_eV": 0.256, "change_eV": 0.043}], "free_holes": {"with_the_dopant": {"fermi_level_below_the_valence_edge_eV": 0.24, "fermi_level_below_the_conduction_edge_eV": 2.317, "absorption_edge's_rise_eV": 0.368, "optical_mass_in_electron_masses": 0.558, "unscreened_plasma_energy_eV": 1.66}, "undoped_in_a_uniform_background": {"gap_change_eV": 0.005, "fermi_level_below_the_valence_edge_eV": 0.251, "absorption_edge's_rise_eV": 0.44, "optical_mass_in_electron_masses": 0.546, "unscreened_plasma_energy_eV": 1.68}, "undoped_with_rigid_bands": {"fermi_level_below_the_valence_edge_eV": 0.252, "absorption_edge's_rise_eV": 0.437, "optical_mass_in_electron_masses": 0.542, "unscreened_plasma_energy_eV": 1.68, "states_at_the_fermi_level_per_eV_cm3": 7e+21}}, "band_at_the_fermi_surface": {"slope_over_the_undoped_band's": 0.97, "at_each_pair_of_k_points": [0.97, 0.97, 0.97, 0.97], "with_only_the_seven_nearest_put_down_to_the_array": 0.97, "with_the_array's_own_slowing": 0.96, "weight_kept_percent": 95, "on_the_dopant_percent": 6.1, "mostly_in_its_shell": "p", "on_the_replaced_atom_when_undoped_percent": 5.1}, "scattering_potential_for_holes_eV_ang3": 29.0}, "agreement": "The methods agree on the number of free carriers. At the undoped lattice the gap narrows in HSE06, r²SCAN, TASK and LAK. Against the rigid bands', the optical mass changes by no more than 8% in HSE06, r²SCAN, TASK and LAK."}, "run_times": ["PBEsol relaxation of a doped cell in VASP, 6 runs (64 atoms): 243 to 597 s each on 16 vCPUs (AMD EPYC, Intel Xeon).", "r²SCAN relaxation of a doped cell in VASP, 2 runs (64 atoms): 1,048 to 6,411 s each on 32 vCPUs (AMD EPYC, Intel Xeon).", "r²SCAN relaxation of a doped cell in VASP (32 atoms): 634 s on 16 vCPUs (AMD EPYC).", "r²SCAN bands of the doped cell in VASP (32 atoms): 504 s on 32 vCPUs (AMD EPYC).", "r²SCAN stress of the doped cell in VASP (32 atoms): 1,036 s on 16 vCPUs (AMD EPYC).", "r²SCAN stress of the undoped cell in VASP (32 atoms): 953 s on 16 vCPUs (AMD EPYC).", "r²SCAN bands of the undoped cell in VASP (32 atoms): 492 s on 32 vCPUs (AMD EPYC).", "r²SCAN bands of the undoped cell with carriers in a uniform background in VASP (32 atoms): 574 s on 32 vCPUs (AMD EPYC).", "TASK bands of the doped cell in VASP (32 atoms): 506 s on 32 vCPUs (AMD EPYC).", "TASK bands of the undoped cell in VASP (32 atoms): 635 s on 32 vCPUs (AMD EPYC).", "TASK bands of the undoped cell with carriers in a uniform background in VASP (32 atoms): 654 s on 32 vCPUs (AMD EPYC).", "LAK bands of the doped cell in VASP (32 atoms): 454 s on 32 vCPUs (AMD EPYC).", "LAK bands of the undoped cell in VASP (32 atoms): 545 s on 32 vCPUs (AMD EPYC).", "LAK bands of the undoped cell with carriers in a uniform background in VASP (32 atoms): 516 s on 32 vCPUs (Intel Xeon).", "HSE06 bands of the doped cell in VASP (32 atoms): 1,773 s on 32 vCPUs (AMD EPYC).", "HSE06 bands of the undoped cell in VASP (32 atoms): 2,771 s on 32 vCPUs (Intel Xeon).", "HSE06 bands of the undoped cell with carriers in a uniform background in VASP (32 atoms): 2,860 s on 32 vCPUs (AMD EPYC)."]}